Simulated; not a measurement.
{"formula": "BaCo(SeO3)2", "space_group": "Pnma", "property": "surface energy and band edges", "of": {"face": "(1 0 0)", "termination": "SeO2, with O at 1.73 Å beneath it as cut"}, "method": {"name": "r²SCAN+U (U = 2.3 eV on Co) on a slab, with HSE06 for the band edges that are marked so", "program": "dft", "known_error": "Magnets with a gap are untested, and on ten faces of other crystals ionisation energies were on average 0.8 eV too low in r²SCAN and 0.4 eV off in HSE06, and up to 1.7 and 1.1 too low. No slab in those tests had a U."}, "notes": ["The slab was started in the crystal's magnetic order, and no other was tried at the face.", "The band edges are the crystal's own, and leave out the face's states in the gap.", "The moments are sizes, for each element's outermost atoms, however deep those lie. Each is within a sphere whose radius is about 0.4 of its atom's shortest bond, so a change in that bond at the face changes the value by that alone.", "The cut isn't flat, but goes round some atoms.", "In the slab's middle, the orbitals that have a U started from the crystal's own filling. Near its faces they went on from a thinner slab's, which had started from that too. The free atoms were slightly shaken. The outer ions' other fillings weren't searched, and one may lie lower.", "The slab is bare and stoichiometric. A learned potential (PET-OMat) chose its cut and starting positions, from which r²SCAN+U relaxed it, with its middle held. A reconstruction may have been missed.", "The remaining notes are on the crystal's structure and ground state.", "In our tests on oxides, the gap in r²SCAN with a U missed measured ones by 0.5 eV on average, and was about as often too wide as too narrow.", "r²SCAN+U can choose the wrong magnetic order, or give one to a crystal that really has none."], "caution": "Some of these results are doubtful; see the notes after them.", "values": {"surface_energy_J_per_m2": 0.51, "ionisation_energy_eV": 6.47, "electron_affinity_eV": 2.95, "ionisation_energy_hse06_eV": 6.91, "electron_affinity_hse06_eV": 2.47, "gap_at_face_eV": 3.38, "filled_surface_states_above_valence_top_eV": 0.15, "tensile_surface_stress_averaged_over_directions_N_per_m": -0.1, "outer_atoms_move_out_from_slab_middle_A": {"Se": 0.09, "O": {"least": -1.04, "greatest": -0.3}}, "moment_within_spheres_of_topmost_atoms_μB": {"Co": 2.56}, "their_moment_within_spheres_in_the_crystal_μB": {"Co": 2.62}}, "structure": {"cell": {"a": 15.088, "b": 5.497, "c": 7.28}, "sites": [["Ba", "4c", 0.1178, 0.25, 0.0759], ["Co", "4c", 0.3754, 0.25, 0.2066], ["Se", "4c", 0.0149, 0.25, 0.6285], ["Se", "4c", 0.2314, 0.25, 0.5323], ["O", "4c", 0.3429, 0.25, 0.4862], ["O", "4c", 0.4065, 0.25, 0.9281], ["O", "8d", 0.0242, 0.0117, 0.7791], ["O", "8d", 0.2262, 0.0094, 0.6789]], "relaxed_in": "r²SCAN+U (U = 2.3 eV on Co)", "starting_structure": "a calculated one from the Materials Project", "slab": {"atoms": 80, "thickness_A": 30.2, "surface_cell": {"a": 5.5, "b": 7.28, "gamma": 90.0}}}, "ground_state": {"method": "r²SCAN+U", "program": "dft", "energy_above_hull_meV_per_atom": 0, "magnetic_order": "antiferromagnetic"}, "notes_on_the_results": {"notes": ["Those differ slightly, which adds to the error of any difference between the runs, and can by itself fail a check.", "Relaxing moves O atoms by up to 2.4 Å, so the values are of a face that has rearranged, and may no longer end as it was cut.", "In HSE06 the crystal and the slab may have their open shells in different states, so its band edges are less sure.", "The cut breaks 10.0 Co–O (2.09 to 2.11 Å) and 5.0 Ba–Se (3.74 Å) bonds per nm², besides 10.0 Ba–O (3.57 to 3.58 Å) contacts, for the two new faces together."]}, "run_times": {"this_property": ["The learned potential PET-OMat, first guess at the structure, which DFT may not use (40 atoms): 14 s on 4 vCPUs (AMD EPYC).", "The learned potential PET-OMat, screening and relaxations of candidate slabs, 4 runs: from 3.0 min (at most 96 atoms, 1 face) to 16 min (at most 200 atoms, 8 faces) on 16 vCPUs, summing to 30 min.", "r²SCAN+U relaxation in a fixed cell, with its SCF unconverged (80 atoms, 3 k-points, spin-polarised, cell with vacuum): 22 min on 16 vCPUs (AMD EPYC).", "r²SCAN+U relaxation in a fixed cell (80 atoms, 3 k-points, spin-polarised, cell with vacuum, 8 steps): 73 min on 32 vCPUs (AMD EPYC).", "r²SCAN+U single point, 13 runs (spin-polarised): from 23 s (40 atoms, 6 k-points, cell with vacuum) to 5.9 min (120 atoms, 8 k-points, cell with vacuum) on 16 vCPUs (AMD EPYC), summing to 27 min.", "r²SCAN+U relaxation in a fixed cell, 9 runs (spin-polarised): from 92 s (40 atoms, 24 k-points, 6 steps) to 8.9 min (120 atoms, 3 k-points, cell with vacuum, 6 steps) on 16 vCPUs (AMD EPYC), summing to 45 min.", "r²SCAN+U single point with band energies, 5 runs (spin-polarised): from 18 s (40 atoms, 8 k-points, bands at 1 k-point) to 18 min (120 atoms, 8 k-points, bands at 22 k-points, cell with vacuum) on 16 vCPUs (AMD EPYC), summing to 40 min.", "HSE06 single point (40 atoms, 8 k-points, spin-polarised): 3.0 min on 16 vCPUs (AMD EPYC).", "HSE06 single point, 2 runs (80 atoms, 3 k-points, spin-polarised, cell with vacuum): 2.7 to 5.7 h each on 32 vCPUs (AMD EPYC).", "HSE06 single point (40 atoms, 6 k-points, spin-polarised, cell with vacuum): 61 min on 16 vCPUs (AMD EPYC).", "Together these used 369 vCPU-hours.", "These runs were for 4 cuts of its faces together."]}}